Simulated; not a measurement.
{"formula": "Ca3SnS4", "space_group": "P4/mmm", "property": "electronic permittivity and Born charges", "method": {"name": "HSE06 perturbation theory, with the ions held, on the structure from r²SCAN", "program": "dft", "known_error": "In our tests of HSE06 on 19 crystals without moments, the electronic permittivity was typically 2% from the measured one, and at worst 35% too low."}, "notes": ["The indices and the reflectance, at normal incidence, hold well below the gap and above the vibrations, and the polarisability is by Clausius and Mossotti's relation. A single permittivity is a mean over directions, and the single index and the reflectance follow from the mean electronic permittivity. The principal indices are listed lowest first, and the birefringence is their spread.", "Tensors have x along a and y in the plane of a and b, and a Born tensor is that of the atom at its site's listed position, with a row for each direction of the field. An element's sites are numbered in the structure's order.", "The values leave out spin–orbit coupling."], "caution": "Some of these results are doubtful; see the notes after them.", "structure": {"cell": {"a": 4.05, "c": 11.494}, "sites": [["Ca", "1a", 0, 0, 0], ["Ca", "2h", 0.5, 0.5, 0.2491], ["Sn", "1b", 0, 0, 0.5], ["S", "1c", 0.5, 0.5, 0], ["S", "1d", 0.5, 0.5, 0.5], ["S", "2g", 0, 0, 0.2468]], "relaxed_in": "r²SCAN", "starting_structure": "a calculated one from the Alexandria database"}, "values": {"electronic_permittivity": 8.4, "refractive_index": 2.9, "principal_refractive_indices": [2.385, 3.124, 3.124], "birefringence": 0.739, "reflectance_below_the_gap": 0.237, "electronic_polarisability_Å3_per_formula_unit": 32.0, "electronic_permittivity_tensor": [[9.76, 0, 0], [0, 9.76, 0], [0, 0, 5.69]], "born_charges_e": [{"site": "Ca1", "mean": 2.51, "tensor": [[2.35, 0, 0], [0, 2.35, 0], [0, 0, 2.82]]}, {"site": "Ca2", "mean": 2.23, "tensor": [[2.23, 0, 0], [0, 2.23, 0], [0, 0, 2.22]]}, {"site": "Sn", "mean": 4.81, "tensor": [[5.51, 0, 0], [0, 5.51, 0], [0, 0, 3.41]]}, {"site": "S1", "mean": -2.44, "tensor": [[-2.27, 0, 0], [0, -2.27, 0], [0, 0, -2.79]]}, {"site": "S2", "mean": -4.39, "tensor": [[-5.8, 0, 0], [0, -5.8, 0], [0, 0, -1.56]]}, {"site": "S3", "mean": -2.47, "tensor": [[-2.12, 0, 0], [0, -2.12, 0], [0, 0, -3.16]]}]}, "ground_state": {"method": "r²SCAN", "program": "dft", "energy_above_hull_meV_per_atom": 34, "magnetic_order": "none"}, "notes_on_the_results": {"notes": ["The field's first k-mesh was too coarse, so HSE06's response is from a finer one.", "Where the gap without exact exchange is narrow or closed, as it is here, HSE06's electronic permittivity can be far off.", "The structure's stability wasn't tested in HSE06. In r²SCAN a vibration at Γ is imaginary, at 43i cm⁻¹.", "The remaining notes are on the crystal's structure and ground state.", "At its size, the gap in r²SCAN is typically 20 to 40% too narrow, by our tests, and can be under half the real one."]}, "run_times": {"this_property": ["HSE06 single point (8 atoms, 50 k-points): 10 s on 16 vCPUs (AMD EPYC).", "HSE06 DFPT permittivity and Born charges with their ground state (8 atoms, 50 k-points): 7.5 min on 16 vCPUs (AMD EPYC).", "HSE06 DFPT permittivity and Born charges with their ground state (8 atoms, 243 k-points, 400-point k-mesh for the field's response in a reduced basis, 4,056-point k-mesh for the sum of the electric susceptibility, 18-point k-mesh for the exact exchange in that response): 11 min on 32 vCPUs (AMD EPYC).", "Together these used 8.1 vCPU-hours."]}}